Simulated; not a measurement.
{"formula": "Ag2InGaS4", "space_group": "I-4", "property": "point defect", "of": {"defect": "Ga vacancy"}, "method": {"name": "r²SCAN supercell at one k-point, searched from several starting structures in PBEsol, corrected for its size, and set against HSE06's band edges", "program": "VASP 6.6.1, with our DFT code for the band edges and the permittivity, and pydefect 0.10.1 for the correction", "known_error": "This sort of defect wasn't checked systematically, but donors' levels deeper than 0.1 eV were 0.4 eV from measured ones on average, and anion vacancies' 0.6 eV; formation energies were 0.5 eV off for Schottky and Frenkel pairs, nearly all in halides, and a like calculation of neutral oxygen vacancies was 0.8 eV off."}, "notes": ["Charges from +3 to −3 were calculated, in a supercell of 48 atoms whose images lie 10.7 Å apart. There, at one mean-value k-point, away from Γ, VASP relaxed 39 defect structures with PBEsol, and then, with r²SCAN, the best at each charge that the defect held. A relaxation stops, often at its first step in the second functional, once it is predicted to gain under 4 meV more in the first or 8 meV in the second, and that gain is counted. One that runs out of steps may have up to 50 meV left. The size correction (after Kumagai and Oba) uses a static permittivity of 9.3 to 9.5 by axis.", "Only the nearest neighbours are listed, so longer bonds may be left out.", "The remaining notes are on the crystal's structure and ground state.", "r²SCAN puts Cu's and Ag's filled d levels too high, so such a compound's gap is typically 0.6 to 1.1 eV too narrow, and can close."], "caution": "Some of these results are doubtful; see the notes after them.", "values": {"stable_charges": null, "transition_levels": null, "formation_energy_with_fermi_level_at_valence_band_top_eV": null, "formation_energy_with_fermi_level_in_mid_gap_eV": null}, "structure": {"cell": {"a": 5.823, "c": 10.873}, "sites": [["Ag", "2a", 0, 0, 0], ["Ag", "2c", 0, 0.5, 0.25], ["In", "2b", 0, 0, 0.5], ["Ga", "2d", 0, 0.5, 0.75], ["S", "8g", 0.2244, 0.2653, 0.6316]], "relaxed_in": "r²SCAN", "starting_structure": "a calculated one from the Materials Project"}, "ground_state": {"method": "r²SCAN", "program": "our DFT code", "energy_above_hull_meV_per_atom": 0, "magnetic_order": "none"}, "notes_on_the_results": {"notes": ["The band edges are HSE06's, by our DFT code, 1.8 eV apart. Aligned by the mean electrostatic potential, HSE06's valence-band top lies 0.48 eV below r²SCAN's, and its conduction-band bottom 0.20 eV above r²SCAN's, whose gap is 1.15 eV with the supercell's settings. Unless it is said below, a deep level stays put while those edges move, so its depth changes by that edge's shift.", "The defect's levels aren't settled, since at a charge of +1 the whole cell rearranged. Started from the same rearrangement, the perfect supercell gains nothing that matters in PBEsol, so the rearrangement is the defect's own, and reaches too far for this cell.", "The study goes on without counting those runs of the defect, so none of the numbers below is settled. As the Fermi level rises through the gap, the defect's charge goes from +2 to +1, then 0, then −1, then −2, then −3. (+2/+1) lies 0.22 eV above the valence-band top and 1.61 eV below the conduction-band bottom. (+1/0) lies 0.32 eV above the valence-band top and 1.51 eV below the conduction-band bottom. (0/−1) lies 0.88 eV above the valence-band top and 0.95 eV below the conduction-band bottom. (−1/−2) lies 1.35 eV above the valence-band top and 0.48 eV below the conduction-band bottom. (−2/−3) lies 1.60 eV above the valence-band top and 0.23 eV below the conduction-band bottom.", "At a charge of −3, its 4 nearest S (at first 2.29 Å away) move about 0.15 Å inwards. At a charge of −2, with one unpaired electron and 39% of the atoms' spin on three S, its 4 nearest S (at first 2.29 Å away) move about 0.1 Å inwards. At a charge of −1, its 4 nearest S (at first 2.29 Å away) move by 0.1 to 0.5 Å inwards, and two S have formed a bond of 2.07 Å. At a charge of 0, with one unpaired electron and 59% of the atoms' spin on two S and two Ag, its 4 nearest S (at first 2.29 Å away) move by 0.1 to 0.5 Å inwards, and two S have formed a bond of 2.07 Å. At a charge of +1, one S atom nearby moves 1.7 Å towards the site, and then has 2 S at 2.06 to 2.14 Å.", "Formation energy, not settled: 2.25 eV with the Fermi level in mid-gap (1.76 eV at the valence-band top and 0.62 eV at the conduction-band bottom), under the conditions of growth that favour the defect most, with a chemical potential, counted from the element at 0 K, of −2.29 eV for Ga, in equilibrium with solid AgGaS₂ from the Materials Project and solid AgS₂ (structure by analogy). Under the conditions that favour it least, it costs 1.13 eV more.", "At a charge of 0 the defect can capture an electron from the conduction-band bottom, which frees 0.95 eV. Its luminescence isn't settled, since its levels aren't, so these numbers are only for information. The atoms then move, by 2.6 amu^½ Å in mass-weighted distance, and give 0.15 eV to phonons, so the emission peaks at 0.81 eV. Of that relaxation, 0.08 eV is the correction for the cell's size, mostly for the ions' polarisation beyond it. The motion and its forces are only those within the cell. They relax too little within the cell for the phonons' energy to be told from noise, but by a classical estimate the band is 0.21 eV wide at half its height at 300 K. As it came, that energy is 30 meV, for a Huang–Rhys factor of 4.9, which is only for information. The two states' parabolas cross 1.1 eV up, which is the classical barrier to capture without light. Any error in HSE06's gap passes into these energies.", "At a charge of +1 and 0 at least one starting structure didn't settle, or rearranged the whole cell, and is left out. At a charge of −1 or above, the vacancy's holes can bond the anions around it in many ways. So further starting structures brought those anions together, or moved one towards the empty site. The most promising new structures, if any, were also relaxed in r²SCAN, and count where it finds them clearly lower. A still lower one isn't ruled out. That near the valence-band top, and at so high a charge, (+2/+1) may not lie in the gap at all, given the error of the correction for the cell's size. That near the conduction-band bottom, and at so high a charge, (−2/−3) may not lie in the gap at all, given the error of the correction for the cell's size.", "These further numbers aren't settled. Another state at a charge of +1 isn't counted, since the whole cell rearranged. If it is counted, then by r²SCAN's own states, at +3, +2, +1, 0, −1, −2 and −3, (+2/+1) lies 0.03 eV above the valence-band top, and (+1/0) lies 0.50 eV above the valence-band top."]}, "run_times": {"this_property": ["Our DFT code, r²SCAN single point (8 atoms, 4×4×4 k-mesh): 6 s on 4 vCPUs (AMD EPYC).", "Our DFT code, HSE06 single point (8 atoms, 75 k-points): 30 s on 16 vCPUs (AMD EPYC).", "Our DFT code, r²SCAN single point with band energies (8 atoms, 5×5×5 k-mesh, bands at 4 k-points): 7 s on 4 vCPUs (AMD EPYC).", "Our DFT code, r²SCAN DFPT Γ-point phonons, permittivity and Born charges with their ground state (8 atoms, 128 k-points, 9×9×9 k-mesh for the density and further k-points of its own for the field's response): 80 s on 16 vCPUs (AMD EPYC).", "pydefect, finite-size charge corrections, 55 runs: 1 to 4 s each on 4 vCPUs, summing to 1.9 min.", "Its runs, timed or not, include those on the perfect crystal, and any on an element, but not those behind its hull of competing phases."]}}